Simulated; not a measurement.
{"formula": "NaY3SiS7", "space_group": "P6_3", "property": "Raman spectrum", "method": {"name": "harmonic modes at Γ, from force constants, Born charges and Raman tensors by perturbation theory in r²SCAN, with Placzek's formula for a powder's areas at 532 nm and 300 K, off resonance", "program": "The DFT code, with our own scripts for the modes, their symmetries and their areas", "known_error": "In our tests on 40 insulators, half of 110 measured Raman lines were met within 1.4%, and nine in ten within 7%; the line of largest area was the one that is measured strongest in 8 of 10 crystals (whose spectra we took from memory), and no efficiency was set against a measured one."}, "notes": ["Strongest means of largest area. Widths aren't calculated, and a narrow line may stand taller.", "Only a few kinds of bond are examined in naming a mode's motion, so it may also stretch others.", "Stability away from Γ wasn't calculated.", "The remaining notes are on the crystal's structure and ground state.", "The gap in r²SCAN is typically 20 to 30% too narrow, by our tests."], "caution": "Some of these results are doubtful; see the notes after them.", "structure": {"cell": {"a": 9.945, "c": 5.742}, "sites": [["Na", "2a", 0, 0, 0], ["Y", "6c", 0.1315, 0.3623, 0.2849], ["Si", "2b", "1/3", "2/3", 0.8727], ["S", "2b", "1/3", "2/3", 0.5055], ["S", "6c", 0.0971, 0.2612, 0.7472], ["S", "6c", 0.1087, 0.5853, 0.0223]], "relaxed_in": "r²SCAN", "starting_structure": "a measured one from the Crystallography Open Database"}, "values": {"lines_allowed_by_symmetry": 34, "strongest_line_cm-1": 396, "strongest_line_percent_of_area": 27, "strongest_line_efficiency_1e-9_per_cm_per_sr": 360, "total_efficiency_1e-9_per_cm_per_sr": 1300, "lines": [{"frequency_cm-1": 60, "symmetry": "A", "area_percent_of_strongest": 12, "kinetic_energy_and_motion": "Y 75%, S 24%"}, {"frequency_cm-1": 99, "symmetry": "E2", "area_percent_of_strongest": 8, "kinetic_energy_and_motion": "Y 85%"}, {"frequency_cm-1": 100, "symmetry": "E1", "area_percent_of_strongest": "<1", "kinetic_energy_and_motion": "Y 93%"}, {"frequency_cm-1": 108, "symmetry": "E2", "area_percent_of_strongest": 1, "kinetic_energy_and_motion": "Y 77%, S 19%"}, {"frequency_cm-1": 126, "symmetry": "A", "area_percent_of_strongest": 26, "kinetic_energy_and_motion": "S 58%, Na 22%, Y 18%; stretches Y–S"}, {"frequency_cm-1": 126, "symmetry": "E1", "area_percent_of_strongest": 10, "kinetic_energy_and_motion": "Y 76%, S 16%"}, {"frequency_cm-1": 128, "symmetry": "E2", "area_percent_of_strongest": 6, "kinetic_energy_and_motion": "Y 81%"}, {"frequency_cm-1": 147, "symmetry": "E1", "area_percent_of_strongest": 18, "kinetic_energy_and_motion": "S 58%, Si 18%, Y 17%"}, {"frequency_cm-1": 160, "symmetry": "A", "area_percent_of_strongest": 13, "kinetic_energy_and_motion": "Y 48%, S 43%"}, {"frequency_cm-1": 160, "symmetry": "E2", "area_percent_of_strongest": 2, "kinetic_energy_and_motion": "S 46%, Y 33%, Si 21%"}, {"frequency_cm-1": 171, "symmetry": "E1", "area_percent_of_strongest": 26, "kinetic_energy_and_motion": "S 74%, Y 19%; stretches Y–S"}, {"frequency_cm-1": 185, "symmetry": "E2", "area_percent_of_strongest": 3, "kinetic_energy_and_motion": "S 86%; turns SiS₄ groups"}, {"frequency_cm-1": 189, "symmetry": "A", "area_percent_of_strongest": 8, "kinetic_energy_and_motion": "Y 75%, S 21%"}, {"frequency_cm-1": 197, "symmetry": "E1", "area_percent_of_strongest": 4, "kinetic_energy_and_motion": "S 66%, Y 26%; stretches Y–S"}, {"frequency_cm-1": 201, "symmetry": "E2", "area_percent_of_strongest": 1, "kinetic_energy_and_motion": "S 72%, Na 21%"}, {"frequency_cm-1": 202, "symmetry": "A", "area_percent_of_strongest": 1, "kinetic_energy_and_motion": "S 76%, Y 17%; stretches Y–S"}, {"frequency_cm-1": 210, "symmetry": "E1", "area_percent_of_strongest": 13, "kinetic_energy_and_motion": "S 92%; stretches Y–S"}, {"frequency_cm-1": 213, "symmetry": "E2", "area_percent_of_strongest": 15, "kinetic_energy_and_motion": "S 87%"}, {"frequency_cm-1": 225, "symmetry": "E1", "area_percent_of_strongest": 36, "kinetic_energy_and_motion": "S 95%; stretches Y–S"}, {"frequency_cm-1": 231, "symmetry": "A", "area_percent_of_strongest": 5, "kinetic_energy_and_motion": "S 65%, Na 30%"}, {"frequency_cm-1": 233, "symmetry": "E2", "area_percent_of_strongest": "<1", "kinetic_energy_and_motion": "S 89%; bends SiS₄ groups"}, {"frequency_cm-1": 241, "symmetry": "A", "area_percent_of_strongest": 3, "kinetic_energy_and_motion": "S 64%, Na 33%"}, {"frequency_cm-1": 256, "symmetry": "E1", "area_percent_of_strongest": 5, "kinetic_energy_and_motion": "S 79%; stretches Y–S"}, {"frequency_cm-1": 257, "symmetry": "E2", "area_percent_of_strongest": 5, "kinetic_energy_and_motion": "S 85%; stretches Y–S"}, {"frequency_cm-1": 264, "symmetry": "A", "area_percent_of_strongest": 3, "kinetic_energy_and_motion": "S 88%"}, {"frequency_cm-1": 280, "symmetry": "E2", "area_percent_of_strongest": 3, "kinetic_energy_and_motion": "S 60%, Na 39%"}, {"frequency_cm-1": 291, "symmetry": "E1", "area_percent_of_strongest": 4, "kinetic_energy_and_motion": "S 70%, Na 28%"}, {"frequency_cm-1": 302, "symmetry": "A", "area_percent_of_strongest": 4, "kinetic_energy_and_motion": "S 83%; bends SiS₄ groups"}, {"frequency_cm-1": 304, "symmetry": "E2", "area_percent_of_strongest": 12, "kinetic_energy_and_motion": "S 89%; stretches Y–S"}, {"frequency_cm-1": 324, "symmetry": "E1", "area_percent_of_strongest": 6, "kinetic_energy_and_motion": "S 64%, Na 31%"}, {"frequency_cm-1": 396, "symmetry": "A", "area_percent_of_strongest": 100, "kinetic_energy_and_motion": "S 100%; stretches Si–S symmetrically"}, {"frequency_cm-1": 497, "symmetry": "E1", "area_percent_of_strongest": 1, "kinetic_energy_and_motion": "Si 60%, S 40%; stretches Si–S antisymmetrically"}, {"frequency_cm-1": 516, "symmetry": "E2", "area_percent_of_strongest": 6, "kinetic_energy_and_motion": "Si 60%, S 40%; stretches Si–S antisymmetrically"}, {"frequency_cm-1": 546, "symmetry": "A", "area_percent_of_strongest": 3, "kinetic_energy_and_motion": "Si 61%, S 39%; stretches Si–S antisymmetrically"}], "optical_modes_by_where_symmetry_allows_them": {"Raman": "12E2", "Raman and infrared": "11A + 11E1", "neither Raman nor infrared": "12B"}, "mean_electronic_permittivity": 6.27}, "ground_state": {"method": "r²SCAN", "program": "dft", "energy_above_hull_meV_per_atom": 60, "magnetic_order": "none"}, "notes_on_the_results": {"notes": ["In the vibration at 396 cm⁻¹, with the largest move of an atom taken as 0.1 Å, the first-order changes of length include +0.09 to +0.10 Å for Si–S (2.11 to 2.14 Å long) and −0.06 to +0.01 Å for Y–S (2.78 to 3.21 Å long, and changing most at 3.01).", "For the three strongest lines, the sites with at least 15% of the kinetic energy are: S3 (75%) and S1 (24%) in the A line at 396 cm⁻¹; S2 (44%) and S3 (41%) in the E1 line at 225 cm⁻¹; S2 (48%), Na (22%) and Y (18%) in the A line at 126 cm⁻¹. An element's sites are numbered in the structure's order.", "With a least direct gap of only 2.76 eV in r²SCAN, the Raman strengths are rough, and in our test a gap of 1.2 eV gave ZnO the wrong strongest line. They grow fast as a gap narrows, so any error in the gap shows in them, and a laser of 2.33 eV that is near the real gap, or above it, gives other strengths, by resonance.", "Polar modes are given at their transverse frequencies, with only the Raman area that is scattered within about 15 cm⁻¹ of those. Their longitudinal and oblique waves scatter at other frequencies, up to 567 cm⁻¹, and are left out of the lines, the total and the shares."]}, "run_times": {"this_property": ["r²SCAN DFPT Γ-point phonons, permittivity and Born charges with their ground state (24 atoms, 45 k-points, further k-points of its own for the field's response): 90 s on 16 vCPUs (AMD EPYC).", "r²SCAN DFPT Raman tensors and χ⁽²⁾ with their ground state (24 atoms, 36 k-points, further k-points of its own for the field's response): 3.2 min on 16 vCPUs (Intel Xeon).", "Together these used 76 vCPU-minutes."]}}